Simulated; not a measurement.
{"formula": "NH4AgMoSe4", "space_group": "P1", "property": "electric field gradients and quadrupole couplings", "method": {"name": "r²SCAN+rVV10", "program": "dft", "known_error": "In our tests on 74 crystals, 83 quadrupole couplings of various elements lay typically 10% from the measured ones, and within 25% four times in five, though small ones can be far off."}, "notes": ["The gradients are for atoms at rest. Vzz is the tensor's principal value of largest size. A coupling is the size of eQVzz/h, for the isotope's tabulated quadrupole moment Q (Stone, IAEA, INDC(NDS)-0833, 2021). A site's number counts its element's sites in the structure's order.", "Our tests had no ²H, and no ¹⁴N in a molecule. Where water or a CH₃, NH₃ or NH₄ group turns, a measured coupling is an average, and can be far smaller.", "The remaining notes are on the crystal's structure and ground state.", "r²SCAN+rVV10 puts Cu's and Ag's filled d levels too high, so such a compound's gap is typically 0.6 to 1.1 eV too narrow, and can close."], "caution": "Some of these results are doubtful; see the notes after them.", "structure": {"cell": {"a": 5.89, "b": 6.455, "c": 6.544, "alpha": 76.78, "beta": 63.09, "gamma": 63.06}, "sites": [["Ag", "1a", 0, 0, 0], ["Mo", "1a", 0.4996, 0.9991, 0.0013], ["N", "1a", 0.7535, 0.5023, 0.4976], ["H", "1a", 0.6268, 0.4133, 0.5708], ["H", "1a", 0.6568, 0.6599, 0.5752], ["H", "1a", 0.7959, 0.533, 0.3243], ["H", "1a", 0.9361, 0.404, 0.5176], ["Se", "1a", 0.1677, 0.9087, 0.3296], ["Se", "1a", 0.4112, 0.0886, 0.6672], ["Se", "1a", 0.5058, 0.3296, 0.0822], ["Se", "1a", 0.9186, 0.6669, 0.9203]], "relaxed_in": "r²SCAN+rVV10", "starting_structure": "a calculated one from the Open Quantum Materials Database"}, "values": {"sites": {"Ag": {"Vzz_1e21_V_per_m2": -5.2, "asymmetry": 0.12}, "Mo": {"Vzz_1e21_V_per_m2": 1.16, "asymmetry": 0.25, "isotope": "95Mo", "quadrupole_coupling_size_MHz": 0.615, "highest_NQR_line_MHz": 0.182}, "N": {"Vzz_1e21_V_per_m2": 0.44, "asymmetry": 0.97, "isotope": "14N", "quadrupole_coupling_size_MHz": 0.219, "highest_NQR_line_MHz": 0.217}, "H1": {"Vzz_1e21_V_per_m2": 3.07, "asymmetry": 0.01, "isotope": "2H", "quadrupole_coupling_size_MHz": 0.212, "highest_NQR_line_MHz": 0.16}, "H2": {"Vzz_1e21_V_per_m2": 2.88, "asymmetry": 0.01, "isotope": "2H", "quadrupole_coupling_size_MHz": 0.199, "highest_NQR_line_MHz": 0.15}, "H3": {"Vzz_1e21_V_per_m2": 2.8, "asymmetry": 0.0, "isotope": "2H", "quadrupole_coupling_size_MHz": 0.193, "highest_NQR_line_MHz": 0.145}, "H4": {"Vzz_1e21_V_per_m2": 3.2, "asymmetry": 0.01, "isotope": "2H", "quadrupole_coupling_size_MHz": 0.221, "highest_NQR_line_MHz": 0.166}, "Se1": {"Vzz_1e21_V_per_m2": 10.0, "asymmetry": 0.9}, "Se2": {"Vzz_1e21_V_per_m2": 9.29, "asymmetry": 0.99}, "Se3": {"Vzz_1e21_V_per_m2": 9.34, "asymmetry": 0.82}, "Se4": {"Vzz_1e21_V_per_m2": 9.2, "asymmetry": 0.95}}}, "ground_state": {"method": "r²SCAN+rVV10", "program": "dft", "energy_above_hull_meV_per_atom": 43, "magnetic_order": "none"}, "notes_on_the_results": {"notes": ["By Löwdin's projections, N's p orbital along the axis of Vzz holds 1.39 electrons, and the two across it 1.40 each on average. These counts move charge from anions to cations, so they compare only between sites with like neighbours, and to about 0.03 electron. In our tests an imbalance of under 0.2 electron followed the gradient poorly.", "Where the asymmetry is near 1, Vzz's sign and axis say little."]}, "run_times": {"this_property": ["r²SCAN+rVV10 single point with electric field gradients (11 atoms, 252 k-points): 15 s on 16 vCPUs (Intel Xeon).", "r²SCAN+rVV10 single point (11 atoms, 252 k-points): 30 s on 16 vCPUs (Intel Xeon).", "Together these used 12 vCPU-minutes."]}}